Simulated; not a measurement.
{"what": "Decomposition of Rh(EtCp)(chd) in the gas", "formula": "RhC13H17", "abbreviations": {"EtCpH": "1-ethylcyclopentadiene, C7H10", "EtCp": "ethylcyclopentadienyl, C7H9", "chd": "1,3-cyclohexadiene, C6H8"}, "about": "The first step by which one uncharged molecule falls into two, in the gas, which competes with atomic layer deposition. Routes of several steps, chains of radicals, reactions between molecules and those on surfaces weren't searched, and any of them can be far faster. The molecule is a precursor, a co-reactant or a possible by-product of a cycle that deposits a conductor, and may never have been made. Formulas show which atoms are joined, and no multiple bonds.", "method": {"program": "The DFT code, in Gaussian basis sets, with all electrons and scalar relativity (X2C), but for the values that are marked as in plane waves.", "search": "The learned potential OrbMol-v2 searched each species' shapes, conformers and spins. It also ranked the breaking of every bond outside a ring, and the usual eliminations, in which an atom or group moves through a ring of up to six to another that then leaves. It sought the saddles of up to six with low products. DFT followed the loss of each ligand from a metal, and what the potential found likeliest of the rest. Retro-ene steps, those that break two bonds of a ring, and most within one alkyl group weren't searched.", "structures": "The lowest few forms of each low spin, and the saddles, were relaxed in PBE0-D3(BJ), which also gave the harmonic vibrations. That used x2c-TZVPPall on C and H, and the energies' basis on other atoms.", "energies": "Single points on those structures, each with a search for lower electronic states, in x2c-TZVPPall (quadruple zeta from K on) with added diffuse functions, and with no counterpoise correction. Open shells are unrestricted, and so is a singlet where that lowers it. Each species has the spin that is lowest in ωB97M-V, which is the main method, and a saddle has the molecule's. ωB97M(2) is a double hybrid, which can fail badly for a partly filled d shell.", "CCSD(T)": "On restricted Hartree–Fock orbitals, in x2c-TZVPPall, plus MP2's change on going to x2c-QZVPPall with added diffuse functions. Hf to Hg instead have cc-pwCVTZ-PP and cc-pwCVQZ-PP, with core potentials. The valence is correlated, with any shells just under it. It isn't extrapolated to a complete basis.", "plane_waves": "Four functionals that are used on metals' surfaces are shown for comparison, and enter no rate. They are PAW single points on the same structures and spins, with 10 Å or more between periodic images, and cutoffs centred on 510 or 570 eV. RPBE has no dispersion, and optB88-vdW is close kin to rev-vdW-DF2, so their agreement shows little.", "thermal_terms": "An ideal gas of rigid rotors with unscaled harmonic vibrations, in one conformer. The entropy of modes under about 100 cm⁻¹ is damped by Grimme's formula. All the methods share these terms, and the spin–orbit shift.", "charges_and_bond_orders": "Intrinsic charges come from the DFT code's own form of intrinsic atomic orbitals, and bond orders are Wiberg–Mayer indices in similar orbitals.", "rates": "A channel with a saddle has transition-state theory's rate, with no tunnelling. One without is a rough ceiling, as no path was calculated: the equilibrium constant, times the rate at which its products would rejoin at every collision of hard spheres 5 Å across. That ceiling and kT/h cap every channel. A barrier to rejoining, a change of spin or the need to line up can make the real rate lower by powers of ten. Each is then slowed to 100 Pa of N2 by Lindemann and Hinshelwood's formula, with strong collisions and harmonic states. They're forward rates alone, and an error of 10 kJ/mol changes one 8-fold at 300 °C. The shared entropies' error can be tenfold too, and isn't in the spread."}, "check_against_measurements": "On 25 measured binding enthalpies of neutral ligands (mostly CO on transition metals, and amines and ethers on group 13), ωB97M-V is off by a mean of 13 kJ/mol (12%), and misses the marks that were set beforehand. On 36 measured main-group bond enthalpies (nearly all to H, halogens or alkyls, and none of them to Ga or In), ωB97M-V is off by a mean of 10 kJ/mol (3.1%), and passes the marks that were set beforehand. A check on 9 measured activation energies (of β-hydride elimination from alkyls of B, Al and Ga, and of the decay of SiH4, Si2H6 and GeH4) missed its marks, as only 5 gave a saddle in PBE0. With ωB97M-V added for such saddles, 9 of the same cases give one, and ωB97M-V is off by a mean of 10 kJ/mol (6.3%), and most on Si2H6, whose saddle lies under its products. Its changes between like molecules are 83% off, and too few are clear for a verdict. On 30 measured transition metals' bond enthalpies (nearly all to F, Cl or methyl, and none of them to Zr or Hf), ωB97M-V is off by a mean of 18 kJ/mol (4.8%), and passes the marks that were set beforehand. Those had too few cases like this molecule's fastest channel to check it. Against 5 measured rates of silanes' and aluminium alkyls' eliminations at high pressure, the rates were off by a mean factor of 18.1 in ωB97M-V, 19.8 in PBE0-D3(BJ) and 86.0 in r²SCAN-D4. As free-energy barriers, in ωB97M-V, 8 differences between them of over 0.2 eV (0.68 on average) were 29% off, and 100% had the right sign. So ωB97M-V missed our pass mark (tenfold, with differences under 50% off and 85% right in sign). No transition metal's rate was checked, nor the slowing at low pressure.", "searched": {"starts_of_the_molecule": 50, "channels_ranked_by_the_learned_potential": 24, "saddles_sought": 2, "saddles_that_it_found": 2}, "doubts": ["A cyclic diene can pass its hydrogens to the metal and on to another ligand, or lose them as H2, in several steps, which the total lacks.", "Some of these results are doubtful; see the notes after them."], "channels": [{"reaction": "Rh(EtCp)(chd) → Rh(EtCp) + chd", "how": "a ligand leaves the metal", "products_less_the_molecule": {"enthalpy_at_298_K_kJ_per_mol": {"ωB97M-V": 311.8, "PBE0-D3(BJ)": 331.6, "r²SCAN-D4": 352.4, "ωB97M(2)": 376.8, "CCSD(T)": 363.5}, "agreement": "They agree on its sign, and span 65 kJ/mol, or 21% of ωB97M-V's.", "the_same_in_plane_waves": {"rev-vdW-DF2": 355.9, "r²SCAN+rVV10": 360.2, "optB88-vdW": 342.0, "RPBE": 277.7}, "spin–orbit_shift_within_those_kJ_per_mol (self-consistent two-component PBE0's)": -0.9, "PBE0-D3(BJ)_entropy_at_298_K_and_1_bar_J_per_mol_K": 220}, "spin": "Reaching the products' lowest spins needs a change of spin, whose crossing wasn't calculated.", "ceiling_on_the_forward_rate_at_300_°C": {"log10_per_s_in_100_Pa_of_N2": {"ωB97M-V": -7.1, "PBE0-D3(BJ)": -8.9, "r²SCAN-D4": -10.8, "ωB97M(2)": -13.0, "CCSD(T)": -11.8}, "in_ωB97M-V": {"at_high_pressure": {"log10_per_s": -7.1, "Arrhenius_energy_kJ_per_mol": 311, "log10_of_the_prefactor_per_s": 21.3}, "log10_of_the_share_of_10_Pa_of_this_reactant_that_this_step_alone_would_split_at_equilibrium": -6.4}}}, {"reaction": "Rh(EtCp)(chd) → Rh(cyclo[CH2CHCHCHCHCH])(EtCp) + H", "how": "a covalent bond breaks", "products_less_the_molecule": {"enthalpy_at_298_K_kJ_per_mol": {"ωB97M-V": 339.5, "PBE0-D3(BJ)": 334.1, "r²SCAN-D4": 328.1, "ωB97M(2)": 352.8}, "agreement": "They agree on its sign, and span 25 kJ/mol, or 7% of ωB97M-V's.", "the_same_in_plane_waves": {"rev-vdW-DF2": 338.2, "r²SCAN+rVV10": 329.5, "optB88-vdW": 331.3, "RPBE": 312.3}, "spin–orbit_shift_within_those_kJ_per_mol (self-consistent two-component PBE0's)": -0.2, "PBE0-D3(BJ)_entropy_at_298_K_and_1_bar_J_per_mol_K": 127}, "ceiling_on_the_forward_rate_at_300_°C": {"log10_per_s_in_100_Pa_of_N2": {"ωB97M-V": -13.6, "PBE0-D3(BJ)": -13.1, "r²SCAN-D4": -12.6, "ωB97M(2)": -14.8}, "in_ωB97M-V": {"at_high_pressure": {"log10_per_s": -13.6, "Arrhenius_energy_kJ_per_mol": 341, "log10_of_the_prefactor_per_s": 17.5}, "log10_of_the_share_of_10_Pa_of_this_reactant_that_this_step_alone_would_split_at_equilibrium": -10.1}}}, {"reaction": "Rh(EtCp)(chd) → Rh(cyclo[CH2CHCHCHCHCH]) + EtCpH", "how": "H moves from C to C through a ring of 5 atoms, and the bond between that C and Rh breaks", "products_less_the_molecule": {"enthalpy_at_298_K_kJ_per_mol": {"ωB97M-V": 345.9, "PBE0-D3(BJ)": 351.8, "r²SCAN-D4": 357.4, "ωB97M(2)": 390.0, "CCSD(T)": 369.0}, "agreement": "They agree on its sign, and span 44 kJ/mol, or 13% of ωB97M-V's.", "the_same_in_plane_waves": {"rev-vdW-DF2": 340.1, "r²SCAN+rVV10": 366.4, "optB88-vdW": 328.0, "RPBE": 264.5}, "PBE0-D3(BJ)_entropy_at_298_K_and_1_bar_J_per_mol_K": 205}, "saddle": {"notes": "It's the lowest of 24 tries with the learned potential, refined in PBE0-D3(BJ). It was followed downhill to both sides in PBE0-D3(BJ). In ωB97M-V's enthalpy it lies below the separate products.", "over_the_molecule": {"enthalpy_at_298_K_kJ_per_mol": {"ωB97M-V": 310.5, "PBE0-D3(BJ)": 280.8, "r²SCAN-D4": 260.8, "ωB97M(2)": 308.8, "CCSD(T)": 301.7}, "agreement": "They agree on its sign, and span 50 kJ/mol, or 16% of ωB97M-V's.", "the_same_in_plane_waves": {"rev-vdW-DF2": 243.7, "r²SCAN+rVV10": 263.3, "optB88-vdW": 240.1, "RPBE": 248.1}, "PBE0-D3(BJ)_entropy_at_298_K_and_1_bar_J_per_mol_K": 0}, "in_PBE0-D3(BJ)": {"imaginary_wavenumber_cm⁻¹": 1504, "breaking": [{"bond": "C–H", "length_Å": 1.371, "PBE0_order": 0.45}, {"bond": "Rh–C", "length_Å": 2.818, "PBE0_order": 0.06}], "forming": [{"bond": "C–H", "length_Å": 1.404, "PBE0_order": 0.42}], "atoms_Å": "Rh 0.000 0.000 0.000; C 2.241 4.028 1.096; H 2.543 5.034 0.802; H 2.607 3.852 2.110; H 2.743 3.321 0.433; C 0.734 3.871 1.021; H 0.394 4.090 -0.001; H 0.247 4.627 1.647; C 0.220 2.527 1.405; C -1.156 2.172 1.374; H -1.936 2.860 1.696; C -1.196 0.724 1.728; H -2.102 0.190 1.972; C 0.104 0.306 2.078; H 0.388 -0.602 2.591; C 0.978 1.385 1.703; H 2.055 1.365 1.796; C -0.661 -0.683 -1.830; H -0.333 -1.676 -2.114; C 0.121 0.467 -2.117; H 1.072 0.368 -2.627; C -0.388 1.759 -1.837; H 0.267 2.603 -2.031; C -1.679 2.017 -1.328; H -2.130 2.970 -1.600; H -1.426 2.255 -0.001; C -2.595 0.819 -1.214; H -3.293 0.954 -0.384; H -3.211 0.722 -2.120; C -1.802 -0.454 -1.031; H -2.363 -1.323 -0.704"}}, "forward_rate_at_300_°C": {"log10_per_s_in_100_Pa_of_N2": {"ωB97M-V": -15.2, "PBE0-D3(BJ)": -12.5, "r²SCAN-D4": -12.0, "ωB97M(2)": -15.1, "CCSD(T)": -14.4}, "in_ωB97M-V": {"at_high_pressure": {"log10_per_s": -15.2, "Arrhenius_energy_kJ_per_mol": 316, "log10_of_the_prefactor_per_s": 13.6}, "log10_of_the_share_of_10_Pa_of_this_reactant_that_this_step_alone_would_split_at_equilibrium": -8.3}}}, {"reaction": "Rh(EtCp)(chd) → Rh(cyclo[CH2CHCHCHCHCH]) + cyclo[C(CH2CH3)CHCH2CHCH]", "how": "H moves from C to C, in a form in which a ligand has partly or wholly let go of the metal", "products_less_the_molecule": {"enthalpy_at_298_K_kJ_per_mol": {"ωB97M-V": 344.6, "PBE0-D3(BJ)": 350.5, "r²SCAN-D4": 356.3, "ωB97M(2)": 388.7, "CCSD(T)": 367.8}, "agreement": "They agree on its sign, and span 44 kJ/mol, or 13% of ωB97M-V's.", "the_same_in_plane_waves": {"rev-vdW-DF2": 339.0, "r²SCAN+rVV10": 365.2, "optB88-vdW": 327.0, "RPBE": 263.2}, "PBE0-D3(BJ)_entropy_at_298_K_and_1_bar_J_per_mol_K": 205}, "saddle": {"notes": "It's the lowest of 24 tries with the learned potential, refined in PBE0-D3(BJ). It was followed downhill to both sides in PBE0-D3(BJ). At the saddle these bonds of the molecule are already open: Rh–C (3.30 Å). So it may join an isomer of the molecule to a complex of the products. The opening's own barrier wasn't calculated, which makes the rate a ceiling for this route, and another molecule's saddle may be of another kind. In ωB97M-V's enthalpy it lies below the separate products.", "over_the_molecule": {"enthalpy_at_298_K_kJ_per_mol": {"ωB97M-V": 315.2, "PBE0-D3(BJ)": 280.9, "r²SCAN-D4": 257.5, "ωB97M(2)": 309.1, "CCSD(T)": 301.1}, "agreement": "They agree on its sign, and span 58 kJ/mol, or 18% of ωB97M-V's.", "the_same_in_plane_waves": {"rev-vdW-DF2": 241.1, "r²SCAN+rVV10": 260.3, "optB88-vdW": 236.3, "RPBE": 243.4}, "PBE0-D3(BJ)_entropy_at_298_K_and_1_bar_J_per_mol_K": 0}, "in_PBE0-D3(BJ)": {"imaginary_wavenumber_cm⁻¹": 1414, "breaking": [{"bond": "C–H", "length_Å": 1.426, "PBE0_order": 0.4}, {"bond": "Rh–C", "length_Å": 3.015, "PBE0_order": 0.07}], "forming": [{"bond": "C–H", "length_Å": 1.343, "PBE0_order": 0.47}], "atoms_Å": "Rh 0.000 0.000 0.000; C 3.302 0.039 1.279; H 4.359 0.297 1.380; H 3.228 -0.900 0.728; H 2.823 0.814 0.674; C 2.621 -0.083 2.639; H 2.766 0.850 3.194; H 3.102 -0.871 3.222; C 1.161 -0.372 2.534; C 0.175 0.576 2.044; H 0.324 1.652 2.023; C -1.071 -0.084 2.012; H -2.037 0.394 1.947; C -0.869 -1.458 2.492; H -1.651 -1.980 3.038; C 0.515 -1.532 2.877; H 1.003 -2.422 3.255; C 0.526 -1.332 -1.533; H 1.475 -1.236 -2.048; C -0.588 -0.559 -1.926; H -0.530 0.158 -2.734; C -1.697 -0.669 -1.045; H -2.510 0.037 -1.182; C -2.079 -2.024 -0.501; H -2.549 -2.619 -1.297; H -2.835 -1.909 0.280; C -0.862 -2.721 0.045; H -0.846 -2.196 1.370; H -0.943 -3.769 0.330; C 0.377 -2.281 -0.472; H 1.276 -2.791 -0.140"}}, "ceiling_on_the_forward_rate_at_300_°C": {"log10_per_s_in_100_Pa_of_N2": {"ωB97M-V": -15.7, "PBE0-D3(BJ)": -12.6, "r²SCAN-D4": -11.9, "ωB97M(2)": -15.1, "CCSD(T)": -14.4}, "in_ωB97M-V": {"at_high_pressure": {"log10_per_s": -15.7, "Arrhenius_energy_kJ_per_mol": 320, "log10_of_the_prefactor_per_s": 13.5}, "log10_of_the_share_of_10_Pa_of_this_reactant_that_this_step_alone_would_split_at_equilibrium": -8.2}}}, {"reaction": "Rh(EtCp)(chd) → Rh(chd) + EtCp", "how": "a ligand leaves the metal", "products_less_the_molecule": {"enthalpy_at_298_K_kJ_per_mol": {"ωB97M-V": 431.4, "PBE0-D3(BJ)": 433.9, "r²SCAN-D4": 436.9, "ωB97M(2)": 488.2, "CCSD(T)": 473.7}, "agreement": "They agree on its sign, and span 57 kJ/mol, or 13% of ωB97M-V's.", "the_same_in_plane_waves": {"rev-vdW-DF2": 438.8, "r²SCAN+rVV10": 444.2, "optB88-vdW": 425.1, "RPBE": 358.4}, "spin–orbit_shift_within_those_kJ_per_mol (self-consistent two-component PBE0's)": -0.5, "PBE0-D3(BJ)_entropy_at_298_K_and_1_bar_J_per_mol_K": 223}, "ceiling_on_the_forward_rate_at_300_°C": {"log10_per_s_in_100_Pa_of_N2": {"ωB97M-V": -17.9, "PBE0-D3(BJ)": -18.1, "r²SCAN-D4": -18.4, "ωB97M(2)": -23.1, "CCSD(T)": -21.7}, "in_ωB97M-V": {"at_high_pressure": {"log10_per_s": -17.9, "Arrhenius_energy_kJ_per_mol": 430, "log10_of_the_prefactor_per_s": 21.3}, "log10_of_the_share_of_10_Pa_of_this_reactant_that_this_step_alone_would_split_at_equilibrium": -11.8}}}], "these_channels_together": {"conditions": "10 Pa of the vapour in 100 Pa of N2. In ωB97M-V at 300 °C the fastest is Rh(EtCp)(chd) → Rh(EtCp) + chd, which has only a ceiling. It's for single molecules, with no oligomer counted.", "fastest_of_them_at_300_°C": "the same in every method", "log10_of_the_ceiling_on_the_forward_rate_per_s": {"100 °C": {"ωB97M-V": -22.3, "PBE0-D3(BJ)": -25.1, "r²SCAN-D4": -27.9, "ωB97M(2)": -31.4, "CCSD(T)": -29.5}, "200 °C": {"ωB97M-V": -13.1, "PBE0-D3(BJ)": -15.3, "r²SCAN-D4": -17.5, "ωB97M(2)": -20.3, "CCSD(T)": -18.8}, "300 °C": {"ωB97M-V": -7.1, "PBE0-D3(BJ)": -8.9, "r²SCAN-D4": -10.7, "ωB97M(2)": -13.0, "CCSD(T)": -11.8}, "400 °C": {"ωB97M-V": -2.9, "PBE0-D3(BJ)": -4.4, "r²SCAN-D4": -6.0, "ωB97M(2)": -7.9, "CCSD(T)": -6.9}}, "spread_across_methods_in_powers_of_ten": {"100 °C": 9.0, "200 °C": 7.2, "300 °C": 5.9, "400 °C": 5.0}, "°C_at_which_the_ceiling_on_the_forward_rate_reaches_0.01_per_s": {"ωB97M-V": 425, "PBE0-D3(BJ)": 470, "r²SCAN-D4": 515, "ωB97M(2)": 575, "CCSD(T)": 545}, "°C_at_which_Rh(EtCp)(chd) → Rh(EtCp) + chd_alone_would_split_1%_of_10_Pa_of_its_reactant_at_equilibrium": {"ωB97M-V": 555, "PBE0-D3(BJ)": 605, "r²SCAN-D4": 665, "ωB97M(2)": 730, "CCSD(T)": 695}}, "species": [{"species": "Rh(EtCp)(chd)", "spin_in_ωB97M-V": "singlet", "spins_relaxed_in_DFT": ["singlet"], "in_PBE0-D3(BJ)": {"ligands": [{"ligand": "EtCp", "count": 1, "distances_Å": {"Rh–C": [2.197, 2.198, 2.205, 2.247, 2.271]}, "summed_bond_order": 1.15, "intrinsic_charge_e": -0.37}, {"ligand": "chd", "count": 1, "distances_Å": {"Rh–C": [2.088, 2.09, 2.12, 2.126]}, "summed_bond_order": 1.83, "intrinsic_charge_e": -0.32}], "centre's_charge_e": {"intrinsic": 0.69, "Bader": 0.47}, "dipole_moment_D": 0.27, "highest_filled_level_eV": -5.47, "orbital_gap_eV": 5.24, "zero_point_energy_kJ_per_mol": 698.4, "entropy_at_298_K_J_per_mol_K": 474, "atoms_Å": "Rh 0.000 0.000 0.000; C -2.182 -2.178 2.216; H -2.557 -3.148 2.544; H -2.768 -1.410 2.726; H -2.363 -2.078 1.145; C -0.701 -2.039 2.520; H -0.149 -2.858 2.051; H -0.540 -2.145 3.599; C -0.100 -0.745 2.073; C 1.270 -0.536 1.710; H 2.022 -1.310 1.662; C 1.488 0.849 1.490; H 2.423 1.309 1.211; C 0.248 1.507 1.648; H 0.066 2.564 1.532; C -0.727 0.526 2.007; H -1.768 0.726 2.206; C 0.582 -0.330 -1.977; H 1.599 -0.138 -2.295; C -0.397 0.701 -1.928; H -0.164 1.723 -2.201; C -1.628 0.299 -1.333; H -2.320 1.097 -1.080; C -2.271 -1.015 -1.705; H -2.782 -0.917 -2.671; H -3.049 -1.249 -0.975; C -1.221 -2.125 -1.749; H -1.464 -2.913 -1.032; H -1.198 -2.607 -2.734; C 0.142 -1.568 -1.420; H 0.914 -2.312 -1.243"}}, {"species": "Rh(EtCp)", "spin_in_ωB97M-V": "triplet", "spins_relaxed_in_DFT": ["singlet", "triplet", "quintet"], "other_low_spins'_electronic_energies_over_it_kJ_per_mol": {"broken-symmetry singlet": {"ωB97M-V": 23.8, "PBE0-D3(BJ)": 25.0, "r²SCAN-D4": 22.4, "ωB97M(2)": 22.0}}, "in_PBE0-D3(BJ)": {"ligands": [{"ligand": "EtCp", "count": 1, "distances_Å": {"Rh–C": [2.223, 2.224, 2.231, 2.233, 2.234]}, "summed_bond_order": 1.57, "intrinsic_charge_e": -0.47}], "centre's_charge_e": {"intrinsic": 0.47, "Bader": 0.29}, "atoms_Å": "Rh 0.000 0.000 0.000; C -3.546 0.125 -1.120; H -3.811 -0.781 -0.572; H -4.416 0.424 -1.707; H -2.738 -0.132 -1.809; C -3.111 1.236 -0.178; H -2.881 2.137 -0.753; H -3.951 1.501 0.476; C -1.930 0.896 0.670; C -1.709 -0.322 1.386; H -2.353 -1.188 1.373; C -0.524 -0.181 2.163; H -0.112 -0.922 2.831; C 0.002 1.121 1.932; H 0.882 1.541 2.392; C -0.863 1.781 1.012; H -0.760 2.797 0.660"}}, {"species": "chd", "spin_in_ωB97M-V": "singlet", "in_PBE0-D3(BJ)": {"bond_lengths_Å": {"C–H": [1.08, 1.09, 1.1], "C–C": [1.33, 1.46, 1.5, 1.52]}, "atoms_Å": "C 0.000 0.000 0.000; H 0.050 1.006 0.400; C -1.059 -0.330 -0.946; H -1.884 0.361 -1.071; C -0.996 -1.452 -1.667; H -1.762 -1.681 -2.400; C 0.181 -2.370 -1.533; H -0.088 -3.392 -1.805; H 0.949 -2.053 -2.254; C 0.758 -2.335 -0.123; H 0.102 -2.897 0.558; H 1.725 -2.841 -0.098; C 0.875 -0.931 0.388; H 1.640 -0.699 1.121"}}, {"species": "Rh(chd)", "spin_in_ωB97M-V": "doublet", "spins_relaxed_in_DFT": ["doublet"], "in_PBE0-D3(BJ)": {"ligands": [{"ligand": "chd", "count": 1, "distances_Å": {"Rh–C": [2.072, 2.079, 2.202, 2.205]}, "summed_bond_order": 1.89, "intrinsic_charge_e": -0.29}], "centre's_charge_e": {"intrinsic": 0.29, "Bader": 0.18}, "atoms_Å": "Rh 0.000 0.000 0.000; C 1.359 1.511 0.406; H 1.713 1.625 1.424; C 0.088 2.077 0.006; H -0.519 2.618 0.722; C -0.378 1.759 -1.274; H -1.389 2.061 -1.530; C 0.560 1.544 -2.435; H 0.083 0.874 -3.155; H 0.695 2.496 -2.964; C 1.931 0.984 -2.008; H 2.153 0.067 -2.559; H 2.723 1.692 -2.281; C 2.019 0.703 -0.529; H 2.905 0.171 -0.197"}}, {"species": "EtCp", "spin_in_ωB97M-V": "doublet", "in_PBE0-D3(BJ)": {"bond_lengths_Å": {"C–H": [1.08, 1.09, 1.1], "C–C": [1.35, 1.39, 1.4, 1.46, 1.48, 1.52]}, "atoms_Å": "C 0.000 0.000 0.000; H -0.843 0.594 -0.357; H 0.036 -0.917 -0.590; H 0.913 0.562 -0.199; C -0.134 -0.306 1.480; H -0.119 0.625 2.061; H 0.746 -0.861 1.832; C -1.345 -1.070 1.862; C -1.663 -1.466 3.232; H -1.051 -1.243 4.094; C -2.834 -2.144 3.212; H -3.352 -2.575 4.056; C -3.292 -2.197 1.829; H -4.203 -2.675 1.494; C -2.373 -1.539 1.029; H -2.433 -1.409 -0.040"}}, {"species": "Rh(cyclo[CH2CHCHCHCHCH])(EtCp)", "spin_in_ωB97M-V": "doublet", "spins_relaxed_in_DFT": ["doublet"], "in_PBE0-D3(BJ)": {"ligands": [{"ligand": "EtCp", "count": 1, "distances_Å": {"Rh–C": [2.201, 2.222, 2.244, 2.258, 2.28]}, "summed_bond_order": 1.21, "intrinsic_charge_e": -0.36}, {"ligand": "cyclo[CH2CHCHCHCHCH]", "count": 1, "distances_Å": {"Rh–C": [2.094, 2.13, 2.145]}, "summed_bond_order": 1.27, "intrinsic_charge_e": -0.29}], "centre's_charge_e": {"intrinsic": 0.65, "Bader": 0.46}, "atoms_Å": "Rh 0.000 0.000 0.000; C -3.195 -1.967 -0.520; H -3.836 -1.503 0.232; H -3.802 -2.687 -1.070; H -2.876 -1.186 -1.211; C -1.994 -2.644 0.117; H -2.339 -3.432 0.797; H -1.401 -3.148 -0.651; C -1.098 -1.721 0.877; C 0.312 -1.903 1.062; H 0.896 -2.713 0.654; C 0.784 -0.872 1.913; H 1.804 -0.728 2.232; C -0.318 -0.036 2.235; H -0.282 0.842 2.860; C -1.481 -0.581 1.634; H -2.477 -0.173 1.705; C 0.109 1.923 -0.910; H -0.296 2.798 -0.423; C 1.541 1.726 -0.959; H 2.148 2.339 -0.302; C 2.146 0.849 -1.802; H 3.227 0.772 -1.817; C 1.331 -0.055 -2.669; H 1.352 0.278 -3.720; H 1.767 -1.058 -2.668; C -0.081 -0.124 -2.140; H -0.716 -0.885 -2.582; C -0.717 1.053 -1.662; H -1.785 1.217 -1.731"}}, {"species": "H", "spin_in_ωB97M-V": "doublet"}, {"species": "Rh(cyclo[CH2CHCHCHCHCH])", "spin_in_ωB97M-V": "singlet", "spins_relaxed_in_DFT": ["singlet", "triplet"], "other_low_spins'_electronic_energies_over_it_kJ_per_mol": {"triplet": {"ωB97M-V": 17.7, "PBE0-D3(BJ)": 15.9, "r²SCAN-D4": 15.0, "ωB97M(2)": 26.4}}, "in_PBE0-D3(BJ)": {"ligands": [{"ligand": "cyclo[CH2CHCHCHCHCH]", "count": 1, "distances_Å": {"Rh–C": [1.992, 2.053, 2.058]}, "summed_bond_order": 1.92, "intrinsic_charge_e": -0.14}], "centre's_charge_e": {"intrinsic": 0.14, "Bader": 0.12}, "atoms_Å": "Rh 0.000 0.000 0.000; C -0.430 2.009 0.108; H -0.073 2.623 -0.714; C -1.590 1.196 -0.108; H -2.184 1.211 -1.014; C -1.782 0.288 0.979; H -2.520 -0.500 0.844; C -1.596 0.742 2.405; H -1.196 -0.087 3.002; H -2.576 0.965 2.857; C -0.704 1.928 2.537; H -0.521 2.325 3.529; C -0.131 2.481 1.464; H 0.558 3.312 1.577"}}, {"species": "EtCpH", "spin_in_ωB97M-V": "singlet", "in_PBE0-D3(BJ)": {"bond_lengths_Å": {"C–H": [1.08, 1.09, 1.1], "C–C": [1.34, 1.35, 1.46, 1.49, 1.5, 1.52]}, "atoms_Å": "C 0.000 0.000 0.000; H 0.447 0.802 -0.591; H -0.237 -0.822 -0.676; H 0.754 -0.353 0.706; C -1.243 0.483 0.725; H -1.697 -0.353 1.271; H -2.001 0.786 -0.008; C -1.008 1.608 1.671; C 0.143 2.242 1.961; H 1.113 2.023 1.536; C -0.108 3.287 2.950; H 0.651 3.944 3.353; C -1.410 3.296 3.268; H -1.903 3.953 3.969; C -2.104 2.230 2.484; H -2.590 1.493 3.135; H -2.897 2.638 1.847"}}, {"species": "cyclo[C(CH2CH3)CHCH2CHCH]", "spin_in_ωB97M-V": "singlet", "in_PBE0-D3(BJ)": {"bond_lengths_Å": {"C–H": [1.08, 1.09, 1.1], "C–C": [1.34, 1.47, 1.49, 1.52]}, "atoms_Å": "C 0.000 0.000 0.000; H 0.378 0.394 -0.944; H 0.101 0.783 0.754; H 0.642 -0.832 0.296; C -1.444 -0.445 -0.135; H -1.528 -1.198 -0.927; H -2.061 0.395 -0.474; C -2.042 -1.000 1.113; C -3.424 -1.485 1.193; H -4.117 -1.480 0.360; C -3.681 -1.923 2.433; H -4.611 -2.337 2.794; C -2.457 -1.752 3.271; H -2.644 -1.106 4.137; H -2.108 -2.708 3.681; C -1.473 -1.153 2.322; H -0.461 -0.890 2.594"}}], "relaxed_again_in_plane_waves": {"method": "From the same search, relaxed in rev-vdW-DF2 with the spin held, and with vibrations by finite differences. Its entropy is harmonic, at 1 bar, with softer modes raised to 50 cm⁻¹.", "species": [{"species": "Rh(EtCp)(chd)", "in_rev-vdW-DF2": {"spin": "singlet", "entropy_at_298_K_J_per_mol_K": 484, "wavenumbers_cm⁻¹_(imaginary_as_negative)": "-19 64 84 112 140 155 222 243 253 299 343 359 382 396 418 444 513 546 574 592 624 630 761 768 781 785 811 817 827 831 843 862 864 881 891 912 969 976 996 1005 1009 1031 1044 1045 1048 1062 1096 1122 1161 1188 1215 1219 1246 1250 1296 1302 1313 1346 1359 1369 1384 1385 1406 1412 1427 1437 1444 1449 1456 1466 2887 2900 2904 2946 2948 2954 2966 3011 3019 3026 3029 3072 3086 3124 3133 3144 3152"}}]}, "notes_on_the_results": {"doubts": ["The fastest channel, Rh(EtCp)(chd) → Rh(EtCp) + chd, needs a change of spin, so its real rate may be lower by many powers of ten.", "ωB97M-V's energy of Rh(EtCp)(chd) → Rh(EtCp) + chd is 52 kJ/mol below CCSD(T)'s 373 (both electronic), so the main value is unsure.", "ωB97M-V's energy of Rh(EtCp)(chd) → Rh(chd) + EtCp is 42 kJ/mol below CCSD(T)'s 489 (both electronic), so the main value is unsure.", "The energy of Rh(EtCp)(chd) → Rh(chd) + EtCp by ωB97M(2) lies 51 kJ/mol outside the other functionals' 447 to 452 (all electronic). Either side may be wrong.", "In PBE0-D3(BJ), Rh(chd) keeps 1 stray imaginary mode, of up to 51i cm⁻¹, which pushing the atoms that way didn't remove.", "In ωB97M-V the triplet of Rh(cyclo[CH2CHCHCHCHCH]) is only 18 kJ/mol higher, which is too little to be sure of its spin."]}, "run_times": ["search over shapes, conformers and spins, with the learned potential OrbMol-v2, 2 runs (30 to 31 atoms): 163 to 242 s each on 16 vCPUs (AMD EPYC, Intel Xeon).", "rev-vdW-DF2 relaxations and vibrations in plane waves, in the DFT code (31 atoms): 2,100 s on 16 vCPUs (AMD EPYC).", "single points in four functionals in plane waves, in the DFT code, 5 runs (30 to 31 atoms): 86 to 201 s each on 16 vCPUs (AMD EPYC).", "PBE0-D3(BJ) relaxations and vibrations, in the DFT code, 2 runs (30 to 31 atoms): 481 to 696 s each on 16 vCPUs (AMD EPYC).", "single points in four functionals, with PBE0's charges and bond orders, in the DFT code, 4 runs (30 to 31 atoms): 159 to 606 s each on 16 vCPUs (AMD EPYC).", "survey of the ways to fall apart, with the learned potential OrbMol-v2 (31 atoms): 53 s on 16 vCPUs (Intel Xeon).", "PBE0 single points without and with spin–orbit coupling, in the DFT code, 4 runs (30 to 31 atoms): 36 to 113 s each on 16 vCPUs (AMD EPYC).", "CCSD(T) in a triple-zeta basis, and MP2 in a quadruple-zeta one, in the DFT code, 3 runs (31 atoms): 105 to 127 s each on one H200.", "search over shapes, conformers and spins, with the learned potential OrbMol-v2, 7 runs (14 to 17 atoms): 22 to 102 s each on 4 vCPUs (AMD EPYC, Intel Xeon).", "PBE0-D3(BJ) relaxations and vibrations, in the DFT code, 6 runs (14 to 17 atoms): 49 to 1,295 s each on 8 vCPUs (AMD EPYC).", "single points in four functionals, with PBE0's charges and bond orders, in the DFT code, 8 runs (14 to 17 atoms): 48 to 585 s each on 8 vCPUs (AMD EPYC).", "PBE0 single points without and with spin–orbit coupling, in the DFT code (17 atoms): 139 s on 8 vCPUs (AMD EPYC).", "CCSD(T) in a triple-zeta basis, and MP2 in a quadruple-zeta one, in the DFT code, in which at least one calculation stopped for want of memory, 2 runs (15 to 17 atoms): 463 to 781 s each on 16 vCPUs (AMD EPYC).", "CCSD(T) in a triple-zeta basis, and MP2 in a quadruple-zeta one, in the DFT code, 2 runs (15 to 17 atoms): 838 to 1,340 s each on 32 vCPUs (AMD EPYC).", "single points in four functionals in plane waves, in the DFT code, 8 runs (1 to 17 atoms): 71 to 149 s each on 8 vCPUs (AMD EPYC).", "PBE0-D3(BJ) relaxations and vibrations, in the DFT code, 2 runs (1 to 14 atoms): 3 to 45 s each on 4 vCPUs (AMD EPYC).", "single points in four functionals, with PBE0's charges and bond orders, in the DFT code, 2 runs (1 to 14 atoms): 4 to 57 s each on 4 vCPUs (AMD EPYC).", "PBE0 single points without and with spin–orbit coupling, in the DFT code, 7 runs (1 to 17 atoms): 4 to 204 s each on 4 vCPUs (AMD EPYC).", "CCSD(T) in a triple-zeta basis, and MP2 in a quadruple-zeta one, in the DFT code, 5 runs (14 to 17 atoms): 28 to 427 s each on 16 vCPUs (AMD EPYC).", "CCSD(T), with no result as it ran out of memory: 98 s on one H200.", "CCSD(T), not tried on CPUs once it had given no value on a GPU: 2 s on 4 vCPUs (AMD EPYC).", "CCSD(T) in a triple-zeta basis, and MP2 in a quadruple-zeta one, in the DFT code (1 atoms): 2 s on 4 vCPUs (AMD EPYC).", "search for a saddle point, with the learned potential OrbMol-v2, 2 runs (31 atoms): 474 to 494 s each on 16 vCPUs (AMD EPYC, Intel Xeon).", "PBE0-D3(BJ) saddle search and vibrations, in the DFT code, 2 runs (31 atoms): 1,057 to 1,464 s each on 16 vCPUs (AMD EPYC)."]}